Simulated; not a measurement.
{"formula": "C20H32Cl2CuN4O12", "space_group": "P-1", "property": "electric field gradients and quadrupole couplings", "method": {"name": "r²SCAN+rVV10", "program": "dft", "known_error": "In our tests on 74 crystals, none a known magnet or with a U, 83 quadrupole couplings lay typically 10% from the measured ones, but small ones can be far off, and in four salts with nearly degenerate d orbitals Fe's Mössbauer splittings were mostly 1.6 to 3 times too large."}, "notes": ["The gradients are for atoms at rest. Vzz is the tensor's principal value of largest size. A coupling is the size of eQVzz/h, for the isotope's tabulated quadrupole moment Q (Stone, IAEA, INDC(NDS)-0833, 2021). A site's number counts its element's sites in the structure's order.", "The gradients are those of the magnetic state, whose order, uneven filling of the orbitals or slight distortion can give a site a gradient or an asymmetry that the structure's symmetry forbids. Where it makes a site's atoms differ, the largest is given. An NQR line leaves out the hyperfine field of that order, which would split it.", "Our tests had no ²H, and no ¹⁴N in a molecule. Where water or a CH₃, NH₃ or NH₄ group turns, a measured coupling is an average, and can be far smaller.", "The remaining notes are on the crystal's structure and ground state.", "r²SCAN binds monovalent Cu in oxides too weakly against divalent Cu and the metal, by about 0.1 eV for each Cu atom in our test against measurement. So it makes Cu₂O unstable against CuO and Cu, though the real one is stable.", "Without a U, the gap in r²SCAN+rVV10 of a compound with moments on an open d shell can be several times too narrow.", "r²SCAN+rVV10 can choose the wrong magnetic order, or give one to a crystal that really has none."], "caution": "Some of these results are doubtful; see the notes after them.", "structure": {"cell": {"a": 6.408, "b": 10.19, "c": 10.279, "alpha": 85.59, "beta": 73.76, "gamma": 89.69}, "sites": [["N", "2i", 0.1908, 0.7015, 0.5915], ["N", "2i", 0.3619, 0.0842, 0.3174], ["H", "2i", 0.1029, 0.6023, 0.7832], ["H", "2i", 0.1103, 0.7873, 0.1578], ["H", "2i", 0.1298, 0.8374, 0.7955], ["H", "2i", 0.1525, 0.7709, 0.9378], ["H", "2i", 0.1624, 0.3838, 0.6975], ["H", "2i", 0.181, 0.912, 0.2132], ["H", "2i", 0.2128, 0.2068, 0.619], ["H", "2i", 0.2278, 0.4045, 0.9475], ["H", "2i", 0.2874, 0.1788, 0.94], ["H", "2i", 0.2754, -0.0036, 0.5132], ["H", "2i", 0.286, 0.7882, 0.3956], ["H", "2i", 0.3481, 0.5758, 0.291], ["H", "2i", 0.3932, 0.0487, 0.8785], ["H", "2i", 0.3783, 0.4018, 0.2126], ["H", "2i", 0.4327, 0.1803, 0.1266], ["H", "2i", 0.4654, 0.363, 0.9274], ["Cu", "1a", 0, 0, 0], ["C", "2i", 0.158, 0.5896, 0.6755], ["C", "2i", 0.192, 0.4682, 0.6239], ["C", "2i", 0.2603, 0.4562, 0.4835], ["C", "2i", 0.2654, 0.2099, 0.5092], ["C", "2i", 0.2599, 0.694, 0.4549], ["C", "2i", 0.2945, 0.3281, 0.4262], ["C", "2i", 0.294, 0.5743, 0.4006], ["C", "2i", 0.2986, 0.0905, 0.4538], ["C", "2i", 0.3554, 0.3168, 0.2854], ["C", "2i", 0.3872, 0.1956, 0.2336], ["O", "2i", 0.0583, 0.8725, 0.1894], ["O", "2i", 0.133, 0.8547, 0.8894], ["O", "2i", 0.1559, 0.8168, 0.639], ["O", "2i", 0.2888, 0.0819, 0.9591], ["O", "2i", 0.3318, 0.3398, 0.9055], ["O", "2i", 0.3989, 0.9692, 0.2667], ["Cl", "2i", 0.2101, 0.6046, 0.0534]], "relaxed_in": "r²SCAN+rVV10", "starting_structure": "a measured one from the Crystallography Open Database"}, "values": {"sites": {"N1": {"Vzz_1e21_V_per_m2": 3.95, "asymmetry": 0.07, "isotope": "14N", "quadrupole_coupling_size_MHz": 1.95, "highest_NQR_line_MHz": 1.5}, "N2": {"Vzz_1e21_V_per_m2": 4.33, "asymmetry": 0.19, "isotope": "14N", "quadrupole_coupling_size_MHz": 2.14, "highest_NQR_line_MHz": 1.71}, "H1": {"Vzz_1e21_V_per_m2": 2.81, "asymmetry": 0.1, "isotope": "2H", "quadrupole_coupling_size_MHz": 0.194, "highest_NQR_line_MHz": 0.15}, "H2": {"Vzz_1e21_V_per_m2": 3.78, "asymmetry": 0.1, "isotope": "2H", "quadrupole_coupling_size_MHz": 0.261, "highest_NQR_line_MHz": 0.203}, "H3": {"Vzz_1e21_V_per_m2": 2.67, "asymmetry": 0.19, "isotope": "2H", "quadrupole_coupling_size_MHz": 0.185, "highest_NQR_line_MHz": 0.147}, "H4": {"Vzz_1e21_V_per_m2": 3.44, "asymmetry": 0.15, "isotope": "2H", "quadrupole_coupling_size_MHz": 0.238, "highest_NQR_line_MHz": 0.187}, "H5": {"Vzz_1e21_V_per_m2": 2.84, "asymmetry": 0.07, "isotope": "2H", "quadrupole_coupling_size_MHz": 0.196, "highest_NQR_line_MHz": 0.151}, "H6": {"Vzz_1e21_V_per_m2": 3.36, "asymmetry": 0.14, "isotope": "2H", "quadrupole_coupling_size_MHz": 0.232, "highest_NQR_line_MHz": 0.183}, "H7": {"Vzz_1e21_V_per_m2": 2.76, "asymmetry": 0.08, "isotope": "2H", "quadrupole_coupling_size_MHz": 0.191, "highest_NQR_line_MHz": 0.147}, "H8": {"Vzz_1e21_V_per_m2": 3.97, "asymmetry": 0.09, "isotope": "2H", "quadrupole_coupling_size_MHz": 0.275, "highest_NQR_line_MHz": 0.212}, "H9": {"Vzz_1e21_V_per_m2": 2.88, "asymmetry": 0.13, "isotope": "2H", "quadrupole_coupling_size_MHz": 0.199, "highest_NQR_line_MHz": 0.155}, "H10": {"Vzz_1e21_V_per_m2": 2.61, "asymmetry": 0.09, "isotope": "2H", "quadrupole_coupling_size_MHz": 0.181, "highest_NQR_line_MHz": 0.14}, "H11": {"Vzz_1e21_V_per_m2": 2.63, "asymmetry": 0.1, "isotope": "2H", "quadrupole_coupling_size_MHz": 0.182, "highest_NQR_line_MHz": 0.141}, "H12": {"Vzz_1e21_V_per_m2": 2.84, "asymmetry": 0.09, "isotope": "2H", "quadrupole_coupling_size_MHz": 0.196, "highest_NQR_line_MHz": 0.152}, "H13": {"Vzz_1e21_V_per_m2": 3.06, "asymmetry": 0.14, "isotope": "2H", "quadrupole_coupling_size_MHz": 0.212, "highest_NQR_line_MHz": 0.166}, "H14": {"Vzz_1e21_V_per_m2": 2.81, "asymmetry": 0.08, "isotope": "2H", "quadrupole_coupling_size_MHz": 0.194, "highest_NQR_line_MHz": 0.15}, "H15": {"Vzz_1e21_V_per_m2": 2.82, "asymmetry": 0.09, "isotope": "2H", "quadrupole_coupling_size_MHz": 0.195, "highest_NQR_line_MHz": 0.15}, "H16": {"Vzz_1e21_V_per_m2": 3.58, "asymmetry": 0.11, "isotope": "2H", "quadrupole_coupling_size_MHz": 0.247, "highest_NQR_line_MHz": 0.193}, "Cu": {"Vzz_1e21_V_per_m2": -19.7, "asymmetry": 0.28, "Vzz_axis": "at 87° to its shortest bond (to O)", "isotope": "63Cu", "quadrupole_coupling_size_MHz": 105, "highest_NQR_line_MHz": 53.0}, "C1": {"Vzz_1e21_V_per_m2": -2.8, "asymmetry": 0.06}, "C2": {"Vzz_1e21_V_per_m2": 3.14, "asymmetry": 0.18}, "C3": {"Vzz_1e21_V_per_m2": 2.47, "asymmetry": 0.36}, "C4": {"Vzz_1e21_V_per_m2": 3.12, "asymmetry": 0.23}, "C5": {"Vzz_1e21_V_per_m2": -3.1, "asymmetry": 0.13}, "C6": {"Vzz_1e21_V_per_m2": 2.67, "asymmetry": 0.35}, "C7": {"Vzz_1e21_V_per_m2": 3.17, "asymmetry": 0.17}, "C8": {"Vzz_1e21_V_per_m2": -3.22, "asymmetry": 0.26}, "C9": {"Vzz_1e21_V_per_m2": 2.87, "asymmetry": 0.14}, "C10": {"Vzz_1e21_V_per_m2": -3.06, "asymmetry": 0.26}, "O1": {"Vzz_1e21_V_per_m2": -13.4, "asymmetry": 0.84, "isotope": "17O", "quadrupole_coupling_size_MHz": 8.28, "highest_NQR_line_MHz": 2.25}, "O2": {"Vzz_1e21_V_per_m2": -14.4, "asymmetry": 0.51, "isotope": "17O", "quadrupole_coupling_size_MHz": 8.92, "highest_NQR_line_MHz": 2.56}, "O3": {"Vzz_1e21_V_per_m2": 25.5, "asymmetry": 0.35, "isotope": "17O", "quadrupole_coupling_size_MHz": 15.8, "highest_NQR_line_MHz": 4.63}, "O4": {"Vzz_1e21_V_per_m2": -11.7, "asymmetry": 0.64, "isotope": "17O", "quadrupole_coupling_size_MHz": 7.24, "highest_NQR_line_MHz": 2.03}, "O5": {"Vzz_1e21_V_per_m2": -13.9, "asymmetry": 0.81, "isotope": "17O", "quadrupole_coupling_size_MHz": 8.59, "highest_NQR_line_MHz": 2.34}, "O6": {"Vzz_1e21_V_per_m2": 26.0, "asymmetry": 0.39, "isotope": "17O", "quadrupole_coupling_size_MHz": 16.1, "highest_NQR_line_MHz": 4.69}, "Cl": {"Vzz_1e21_V_per_m2": -2.27, "asymmetry": 0.35, "isotope": "35Cl", "quadrupole_coupling_size_MHz": 4.49, "highest_NQR_line_MHz": 2.29}}}, "ground_state": {"method": "r²SCAN+rVV10", "program": "dft", "energy_above_hull_meV_per_atom": 261, "magnetic_order": "ferromagnetic", "kind_of_order_is_decided_in_this_method": false}, "notes_on_the_results": {"notes": ["By Löwdin's projections, Cu's d orbitals hold 9.23 electrons, and dxy + dx²−y² − (dxz + dyz)/2 − dz² is −0.69, with z along the axis of Vzz. These counts move charge from anions to cations, so they compare only between sites with like neighbours, and to about 0.03 electron. A positive imbalance makes Vzz more positive, but uneven p orbitals, which aren't counted, often outweigh it.", "Where the asymmetry is near 1, Vzz's sign and axis say little.", "The remaining notes are on the crystal's structure and ground state.", "Its volume ends 6% smaller than in the measured structure from which it began. The calculation leaves out thermal and zero-point expansion.", "The magnetic order is undecided, since the lowest states are too close to rank with confidence."]}, "run_times": {"this_property": ["r²SCAN+rVV10 single point with electric field gradients (71 atoms, 80 k-points, spin-polarised): 2.1 min on 16 vCPUs (Intel Xeon).", "r²SCAN+rVV10 single point (71 atoms, 80 k-points, spin-polarised): 1.8 min on 16 vCPUs (AMD EPYC).", "Together these used 62 vCPU-minutes."]}}